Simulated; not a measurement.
{"formula": "Ba2CaMg", "space_group": "P4mm", "property": "relaxed structure and formation energy", "method": {"name": "r²SCAN", "program": "dft", "known_error": "On alloys and other crystals with few anions or none in our tests, it missed measured formation enthalpies by 0.05 eV per atom and volumes by 1.5% on average. Its competing phases and elements may have used any of our builds. Put on one zero, their energies agreed within 0.13 meV per atom in nine of ten, but about one magnetic run in fifty ended in another state."}, "notes": ["A learned potential took the relaxation's first steps, and DFT finished it. No distortion of lower symmetry was looked for, except any that an order of spins or orbitals brings, so the crystal may be unstable against one.", "The hull is built from a list of measured and predicted phases of these elements, in the same method. Most of those were relaxed by a learned potential and then loosely by DFT, which in a few left the potential's cell as it was.", "The states at the Fermi level are averaged over about 0.1 eV.", "A label such as Ba1 counts that element's sites, in the structure's order.", "The formation energy is relative to bcc Ba, fcc Ca and hcp Mg."], "caution": "Some of these results are doubtful; see the notes after them.", "values": {"formation_energy_eV_per_atom": -0.02, "energy_above_hull_meV_per_atom": 30, "cohesive_energy_eV_per_atom": 1.99, "band_gap_eV": 0.0, "states_at_fermi_level_per_eV_per_atom": 0.73, "unenhanced_sommerfeld_coefficient_mJ_per_K2_per_mol_of_atoms": 1.71, "density_g_per_cm3": 2.89, "volume_Å3_per_atom": 48.73, "magnetic_order": "ferromagnetic", "kind_of_order_is_decided_in_this_method": true, "net_moment_μB_per_formula_unit": 0.27, "dimensions_of_bonding": 3, "is_polar": true, "nearest_neighbours_Å": {"Ca–Mg": 3.44, "Ba–Mg": 3.8, "Ba–Ba": 4.29}, "neighbours": {"Ba1": "4 Mg at 3.80 Å, 1 Ca at 3.92 Å and 8 Ba (4 at 4.29 and 4 at 4.74 Å)", "Ba2": "8 Ba (4 at 4.29 and 4 at 4.74 Å), 4 Ca at 4.29 Å and 1 Mg at 4.67 Å", "Ca": "4 Mg at 3.44 Å, 5 Ba (1 at 3.92 and 4 at 4.29 Å) and 4 Ca at 4.29 Å", "Mg": "4 Ca at 3.44 Å and 4 Ba at 3.80 Å"}, "lowest_mixture_of_other_formulas": [{"formula": "Ba", "share_of_atoms": 0.5}, {"formula": "CaMg2", "space_group": "P6_3/mmc", "share_of_atoms": 0.375, "formation_energy_eV_per_atom": -0.131, "structure_is_from": "the Materials Project"}, {"formula": "Ca", "share_of_atoms": 0.125}], "energy_above_that_mixture_meV_per_atom": 30}, "structure": {"cell": {"a": 4.285, "c": 10.615}, "sites": [["Ba", "1a", 0, 0, 0], ["Ba", "1b", 0.5, 0.5, 0.3439], ["Ca", "1a", 0, 0, 0.6307], ["Mg", "1b", 0.5, 0.5, 0.7843]], "relaxed_in": "r²SCAN", "before_relaxation": {"source": "a calculated one from the Alexandria database", "space_group": "P4mm", "cell": {"a": 4.337, "c": 10.049}, "sites": [["Ba", "1a", 0, 0, 0], ["Ba", "1b", 0.5, 0.5, 0.3411], ["Ca", "1a", 0, 0, 0.6169], ["Mg", "1b", 0.5, 0.5, 0.7749]]}}, "notes_on_the_results": {"notes": ["Another structure of this formula, one from Alexandria in space group P4/mmm, lies 7 meV per atom above the crystal.", "DFT often gives a metal weak moments that the real one lacks, so this one's may not be real."]}, "run_times": {"relaxation_and_ground_state": ["The learned potential PET-MAD, first guess at the structure, which DFT may not use (4 atoms): 12 s on 4 vCPUs (AMD EPYC).", "r²SCAN single point, 10 runs: from 4 s (4 atoms, 192 k-points, light settings) to 78 s (8 atoms, 128 k-points, spin-polarised, light settings) on 4 vCPUs, summing to 4.5 min.", "r²SCAN relaxation, 2 runs (4 atoms, 196 k-points): 9 s (5 steps) and 1.9 min (spin-polarised, 6 steps) on 4 vCPUs.", "r²SCAN relaxation, 2 runs (4 atoms, 1,152 k-points): 15 s (6 steps) and 39 s (spin-polarised, 4 steps) on 16 vCPUs (AMD EPYC).", "r²SCAN single point with band energies (4 atoms, 1,152 k-points, bands at 115 k-points, spin-polarised): 1.8 min on 16 vCPUs (Intel Xeon).", "Together these used 70 vCPU-minutes."]}}